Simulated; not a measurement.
{"formula": "Sr4Fe3RuO12", "space_group": "P4/mmm", "property": "magnetic moments under pressure", "method": {"name": "r²SCAN+U (U = 2.5 eV on Fe), from cells of slightly less and more volume with the shape and atoms relaxed, at 0 K", "program": "dft", "known_error": "In our tests of r²SCAN on three strongly magnetic metals, the net moment's fall with pressure was within 12% of the measured one in two of them, but three times too small in YFe₂, and in 29 crystals whose d ln m/d ln V was 1 or more, another meta-GGA found no magnetic order in half, and typically differed by a factor of two in the rest."}, "notes": ["The remaining notes are on the crystal's structure and ground state.", "r²SCAN+U can choose the wrong magnetic order, or give one to a crystal that really has none."], "caution": "Some of these results are doubtful; see the notes after them.", "structure": {"cell": {"a": 5.499, "c": 7.768}, "sites": [["Sr", "4i", 0, 0.5, 0.2433], ["Fe", "1a", 0, 0, 0], ["Fe", "1b", 0, 0, 0.5], ["Fe", "1c", 0.5, 0.5, 0], ["Ru", "1d", 0.5, 0.5, 0.5], ["O", "2g", 0, 0, 0.2429], ["O", "2h", 0.5, 0.5, 0.2512], ["O", "4j", 0.2465, 0.2465, 0], ["O", "4k", 0.2527, 0.2527, 0.5]], "relaxed_in": "r²SCAN+U (U = 2.5 eV on Fe)", "starting_structure": "a guess, made by putting other elements into another crystal's structure, and relaxing or resizing it with learned potentials"}, "values": {"log_moment_slope_with_log_volume": 0.23, "hydrostatic_bulk_modulus_GPa": 165}, "ground_state": {"method": "r²SCAN+U", "program": "dft", "energy_above_hull_meV_per_atom": 7, "magnetic_order": "ferrimagnetic"}, "notes_on_the_results": {"notes": ["With 2% less and more volume (steps of 0.02 in ln V), and the shape and atoms relaxed, in the same magnetic order, the pressure changes by +3.44 and −3.18 GPa, which is a bulk modulus of 165 GPa. Each 1% of volume changes a by 0.32% and c by 0.37%.", "The integral of the spin density's size, which is 0.76 μB per atom, changes by −0.46% when squeezed and by +0.48% when stretched, so d ln m/d ln V is 0.23. The net moment changes by −0.080 and +0.050 μB per formula unit.", "Its elastic constants didn't settle whether the structure is mechanically stable, and these results are for it with its symmetry kept.", "The remaining notes are on the crystal's structure and ground state.", "The Fe ions lie on a symmetry axis and, by a rough count from the net moment, may have their d level partly filled, and no run started from a Jahn–Teller distortion that alternates from ion to ion. So r²SCAN+U could have missed a gap that needs such a distortion, or an order of the orbitals or charges.", "The crystal comes out as a metal with its U, which suits insulators: a U favours moments, and an order of charges or orbitals that would open a gap can be missed.", "The ground state leaves out spin–orbit coupling, which is strong on Ru, and can change or remove the moments, and with them the order and any gap."]}, "run_times": {"this_property": ["r²SCAN+U relaxation in a fixed cell, 5 runs (20 atoms, 392 k-points, spin-polarised): from 25 s (4 steps) to 87 s (5 steps) on 16 vCPUs, summing to 4.3 min."]}}